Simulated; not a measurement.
{"molecule": "NiF(acac)", "what": "The cross section and rate for the ionisation of (acetylacetonato)fluoronickel by electrons, with its polarisability, in the gas", "formula": "C5H7FNiO2", "ligands": {"acac": "acetylacetonato"}, "about": "Each species is calculated as one molecule in vacuum, in its lowest form found. Molecules are chosen to fill series, and some have never been made.", "series": ["The ions of MF(acac), in the gas", "The ions of Ni(acac)X, in the gas", "The ions of NiFX, in the gas", "The ions of NiF₂₋ₙ(acac)ₙ, in the gas"], "method": {"structure": "The lowest form found of the neutral, a triplet, from starts that the learned potential OrbMol-v2 proposed. It was relaxed in ωB97X-D3(BJ), in PySCF.", "cross_section": "The binary-encounter-Bethe (BEB) model of Kim and Rudd (Phys. Rev. A 50, 3954), a formula with no fitted constant, on the binding and kinetic energies of Hartree–Fock orbitals from PySCF 2.15.1. Those are in def2-TZVP. The level with the largest share (99%) of the orbital that ωB97X-D3(BJ)'s ion lacks is moved to ωB97M-V's vertical ionisation energy, as is any that lies above that, and the others keep Hartree–Fock's energies, which are often too deep. The rates depend strongly on those levels, so they're rougher than the peak. It's the total over all the ions that a collision gives, but leaves out excitation followed by autoionisation. Orbitals of like energies are listed together. Atoms beyond Ne have that basis uncontracted, and SBKJC core potentials, after Huo and Kim (Chem. Phys. Lett. 319, 576). Ionisation from those cores is left out.", "on_G₀W₀'s_levels": "The same sum, on ωB97X-D3(BJ)'s orbitals in that basis, with their binding energies from PySCF's G₀W₀ (density-fitted, by analytic continuation), and with no level moved. Each estimates a band of the photoelectron spectrum, without spin–orbit coupling, though beyond about 20 eV a real band often breaks up into satellites. Levels that DFT puts deeper than 40 eV only keep DFT's energies, and are marked so. A level's make-up is Löwdin's, in the free atoms' orbitals. Each spin has levels of its own, which only roughly stand for the ion's multiplets.", "dipole_and_polarisability": "ωB97M-V without its VV10 term, in PySCF, with all electrons in x2c-TZVPPall and diffuse functions. The polarisability is the electronic part alone, from the dipole in small static fields."}, "checks_against_measurements": ["On 1 measured peak cross section of a transition metal's compound, BEB on Hartree–Fock's levels is off by 0.30 Å² (2.0%), but that is too few to judge. BEB on G₀W₀'s levels is off by 9.7%.", "The rates, and the cross sections away from the peak, aren't checked.", "On 23 measured first photoelectron bands of transition metals' compounds (mostly closed shells), G₀W₀ is off by a mean of 0.25 eV (2.6%) and at most 0.7 eV, which passes the limit of 5% that was set beforehand. Their deeper levels aren't checked.", "On 16 measured polarisabilities (of hydrides, halides, three metallocenes and OsO4), ωB97M-V is off by a mean of 0.31 Å³ (3.6%), which passes the limit of 6% that was set beforehand, as do its trends. It had no case like this one, so this counts as unchecked."], "doubts": ["Some of these results are doubtful; see the notes after them."], "vertical_ionisation_energy_eV": {"ωB97M-V": 9.23, "PBE0-D3(BJ)": 9.18, "r²SCAN-D4": 8.87, "B2GP-PLYP-D3(BJ)": 9.31}, "Hartree–Fock_orbitals_[binding_eV,kinetic_eV,electrons]": [[9.8, 37.7, 2, "moved to the ionisation energy"], [11.9, 74.9, 1], [12.3, 62.8, 1], [13.4, 84.4, 1], [13.6, 63.9, 1], [13.9, 83.4, 1], [14.2, 56.3, 1], [14.2, 100.0, 2], [14.4, 73.9, 1], [14.5, 88.9, 3], [14.9, 51.4, 2], [15.2, 36.1, 2], [15.5, 98.2, 1], [15.8, 33.2, 2], [15.9, 49.7, 1], [16.4, 61.0, 1], [16.5, 36.2, 1], [16.6, 139.2, 1], [16.9, 47.1, 2], [17.2, 37.5, 1], [17.3, 47.8, 1], [17.3, 168.5, 1], [17.8, 139.0, 1], [18.3, 95.9, 2], [18.5, 184.6, 1], [19.0, 83.7, 1], [19.2, 59.6, 1], [19.2, 232.1, 1], [19.9, 189.9, 1], [20.6, 168.5, 1], [20.9, 58.5, 1], [21.5, 145.3, 2], [22.4, 47.7, 1], [22.8, 84.6, 1], [26.5, 37.7, 2], [28.1, 40.9, 2], [29.5, 45.0, 2], [38.0, 70.3, 4], [39.3, 105.1, 2], [86.0, 125.5, 3], [93.2, 127.5, 3], [132.6, 66.2, 1], [138.6, 66.8, 1], [307.1, 435.9, 10], [559.7, 794.4, 4], [712.2, 1013.4, 2]], "BEB_cross_section_Å²": {"10 eV": 0.111, "12 eV": 0.411, "15 eV": 1.1, "20 eV": 3.73, "30 eV": 8.61, "50 eV": 13.6, "70 eV": 15.4, "100 eV": 16.0, "200 eV": 14.0, "500 eV": 8.96, "1000 eV": 5.66}, "its_peak": {"eV": 97, "Å²": 16.0}, "BEB_rate_coefficient_for_Maxwellian_electrons_m³_per_s": {"kT = 2 eV": {"value": 2.3e-16, "with_the_methods'_highest_and_lowest_ionisation_energies": [2.3e-16, 2.8e-16]}, "kT = 3 eV": {"value": 1.9e-15, "with_the_methods'_highest_and_lowest_ionisation_energies": [1.9e-15, 2.2e-15]}, "kT = 5 eV": {"value": 1.4e-14, "with_the_methods'_highest_and_lowest_ionisation_energies": [1.4e-14, 1.5e-14]}, "kT = 10 eV": {"value": 8.5e-14, "with_the_methods'_highest_and_lowest_ionisation_energies": [8.5e-14, 8.7e-14]}}, "on_G₀W₀'s_levels": {"G₀W₀_levels_[binding_eV,kinetic_eV,electrons,make-up]": [[9.4, 45.4, 2, "60% C 2p, 33% O 2p"], [10.0, 107.6, 1, "58% O 2p"], [10.7, 162.4, 1, "46% Ni 3d, 27% F 2p"], [10.8, 81.6, 1, "54% O 2p, 27% C 2p"], [11.1, 216.8, 1, "86% Ni 3d"], [11.2, 169.9, 1, "53% Ni 3d, 32% F 2p"], [11.6, 138.0, 1, "34% F 2p, 30% Ni 3d"], [12.1, 72.8, 1, "50% O 2p, 24% F 2p"], [12.2, 128.3, 1, "64% F 2p, 23% Ni 3d"], [12.3, 111.3, 1, "67% F 2p"], [12.4, 71.7, 1, "42% O 2p, 35% F 2p"], [12.4, 122.8, 1, "36% O 2p, 32% Ni 3d"], [12.6, 215.4, 1, "82% Ni 3d"], [12.8, 88.1, 1, "55% F 2p"], [12.8, 99.1, 1, "77% F 2p"], [13.3, 95.1, 1, "32% O 2p, 28% Ni 3d"], [13.7, 41.3, 1, "42% C 2p, 31% O 2p"], [13.7, 54.8, 1, "37% C 2p, 28% O 2p"], [13.9, 65.2, 1, "50% C 2p, 22% H 1s"], [13.9, 142.9, 1, "52% Ni 3d"], [14.2, 39.8, 1, "54% C 2p, 31% H 1s"], [14.4, 115.4, 1, "42% F 2p, 32% Ni 3d"], [14.6, 140.1, 2, "48% Ni 3d"], [14.7, 49.4, 3, "48% C 2p, 27% H 1s"], [14.8, 81.0, 1, "39% C 2p"], [15.2, 46.6, 2, "50% C 2p, 36% O 2p"], [15.3, 147.9, 1, "49% Ni 3d, 23% F 2p"], [15.5, 34.3, 1, "55% C 2p, 21% H 1s"], [15.5, 41.0, 1, "51% C 2p, 22% O 2p"], [15.8, 32.9, 1, "59% C 2p, 24% O 2p"], [15.9, 69.2, 1, "44% C 2p, 24% O 2p"], [16.8, 39.4, 1, "53% C 2p"], [16.9, 44.4, 1, "50% C 2p, 20% O 2p"], [17.2, 54.0, 1, "44% O 2p, 38% C 2p"], [17.5, 79.2, 1, "37% O 2p, 35% C 2p"], [18.6, 57.1, 2, "46% O 2p"], [19.9, 49.5, 2, "36% C 2p, 27% C 2s"], [23.2, 38.6, 2, "44% C 2s, 31% C 2p"], [24.5, 41.6, 2, "48% C 2s, 22% C 2p"], [25.3, 46.0, 2, "54% C 2s, 22% C 2p"], [32.0, 72.9, 2, "61% O 2s"], [32.8, 78.6, 2, "42% O 2s, 24% F 2s"], [33.5, 97.0, 2, "70% F 2s"], [74.6, 125.2, 3, "100% Ni 3p", "DFT's"], [77.6, 126.5, 3, "100% Ni 3p", "DFT's"], [115.7, 65.9, 1, "99% Ni 3s", "DFT's"], [118.4, 66.4, 1, "99% Ni 3s", "DFT's"], [281.0, 435.5, 10, "99% C 1s", "DFT's"], [523.6, 793.8, 4, "100% O 1s", "DFT's"], [671.3, 1012.9, 2, "100% F 1s", "DFT's"]], "BEB_cross_section_Å²": {"10 eV": 0.0688, "12 eV": 0.461, "15 eV": 1.71, "20 eV": 5.22, "30 eV": 10.9, "50 eV": 16.6, "70 eV": 18.5, "100 eV": 19.0, "200 eV": 16.5, "500 eV": 10.6, "1000 eV": 6.67}, "its_peak": {"eV": 94, "Å²": 19.0}, "BEB_rate_coefficient_for_Maxwellian_electrons_m³_per_s": {"kT = 2 eV": 3e-16, "kT = 3 eV": 2.6e-15, "kT = 5 eV": 1.9e-14, "kT = 10 eV": 1.1e-13}, "agreement": "Its first level, at 9.42 eV, is 2% above ωB97M-V's vertical ionisation energy. Its peak is 19% above that on Hartree–Fock's levels, and its rate at kT = 3 eV is 36% above theirs."}, "in_ωB97M-V": {"dipole_moment_D": 5.91, "mean_polarisability_Å³": 14.0}, "atoms_in_ωB97X-D3(BJ)_Å": "Ni 0.000 0.000 0.000; F 0.871 1.356 -0.709; C 0.525 -2.496 3.309; C -0.177 -1.653 2.276; O 0.575 -1.195 1.350; C -1.562 -1.435 2.370; C -2.321 -0.724 1.425; C -3.815 -0.616 1.586; O -1.845 -0.148 0.388; H 1.320 -1.895 3.777; H -0.158 -2.869 4.082; H 1.012 -3.345 2.805; H -2.091 -1.885 3.211; H -4.180 -1.130 2.485; H -4.091 0.449 1.633; H -4.302 -1.039 0.695", "notes_on_the_results": {"doubts": ["In ωB97M-V, NiF(acac)⁺ at the neutral's structure is a mixture of spins (⟨S²⟩ is 1.74, against 0.75 for a pure doublet), and no energy is corrected for that.", "In r²SCAN-D4, NiF(acac)⁺ at the neutral's structure slid away from the electronic state that it started in."]}, "run_times": ["ωB97X-D3(BJ) relaxations of a neutral species, with its vibrations, and its single points in four functionals and with spin–orbit coupling, and its ions at that structure, its Hartree–Fock orbitals and its dipole in small fields, in PySCF (16 atoms): 2,776 s on 8 vCPUs (AMD EPYC).", "ωB97X-D3(BJ) single points of a neutral and its cation, with the neutral's Hartree–Fock orbitals and G0W0 levels, in PySCF (16 atoms): 261 s on 8 vCPUs (AMD EPYC)."]}